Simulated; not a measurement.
{"formula": "C15H13ClN2S", "space_group": "P-1", "property": "orbital make-up of the electronic states", "method": {"name": "r²SCAN+rVV10, with Löwdin's projections of the states", "program": "our DFT code", "known_error": "In our tests on 61 crystals, our DFT code and VASP agreed within 0.05 eV on a centre and 1 point on a share nine times in ten, but another choice of orbitals often changes a share by 10 to 60% of itself, and typically moves a centre by 0.1 eV, or by 0.3 for an early metal's d and 0.7 for a metal's p."}, "notes": ["Our DFT code projects the states on free atoms' orbitals, made orthogonal by Löwdin's method, and our own script averages over energy, so counts and shares are approximate.", "A shell's centre is the mean energy of the middle 80% of its filled states, over all its element's atoms, and its marks are the means around their 10% and 90% points. Its count includes its share of the bonds, so a formally empty shell has one too.", "Energies are from the valence-band top, and states are counted down to −12 eV. A shell may have gaps between its marks, so its centre is a mean and needn't be a level. Weight in a distant band can pull a mark far out, and the centre too.", "The shares of the highest filled and the lowest empty state are means over any states that are degenerate with them. Those within 0.3 eV can differ, since a flatter band nearby can outweigh that state.", "The rest of the states lies in shells that aren't named, such as most elements' outer s, or in no orbital, as between the atoms.", "The remaining notes are on the crystal's structure and ground state.", "In a crystal of molecules, the gap in r²SCAN+rVV10 was typically 35 to 45% narrower than by G₀W₀ in our tests."], "caution": "Some of these results are doubtful; see the notes after them.", "structure": {"cell": {"a": 8.701, "b": 9.034, "c": 9.812, "alpha": 64.98, "beta": 69.22, "gamma": 82.34}, "sites": [["C", "2i", 0.0079, 0.1342, 0.246], ["C", "2i", 0.077, 0.657, 0.1069], ["C", "2i", 0.0859, 0.4214, 0.8105], ["C", "2i", 0.0947, 0.8186, 0.0835], ["C", "2i", 0.1271, 0.586, 0.713], ["C", "2i", 0.2144, 0.5796, 0.0401], ["C", "2i", 0.2445, 0.9022, 0.9967], ["C", "2i", 0.3156, 0.1536, 0.5542], ["C", "2i", 0.3494, 0.4372, 0.7412], ["C", "2i", 0.3649, 0.6619, 0.9519], ["C", "2i", 0.3784, 0.8216, 0.9323], ["C", "2i", 0.3752, 0.455, 0.3786], ["C", "2i", 0.4024, 0.7251, 0.5752], ["C", "2i", 0.4327, 0.2958, 0.4506], ["C", "2i", 0.4816, 0.5867, 0.2846], ["H", "2i", -0.012, 0.8804, 0.1318], ["H", "2i", 0.0543, 0.0149, 0.3068], ["H", "2i", 0.0944, 0.1959, 0.1263], ["H", "2i", 0.1112, 0.8817, 0.7597], ["H", "2i", 0.2033, 0.4558, 0.0532], ["H", "2i", 0.2191, 0.1801, 0.6478], ["H", "2i", 0.2564, 0.0286, 0.9761], ["H", "2i", 0.2566, 0.1281, 0.4847], ["H", "2i", 0.2443, 0.4716, 0.3988], ["H", "2i", 0.3475, 0.8406, 0.5225], ["H", "2i", 0.3784, 0.0445, 0.6111], ["H", "2i", 0.4705, 0.6039, 0.8967], ["H", "2i", 0.4399, 0.7092, 0.2301], ["N", "2i", 0.2222, 0.3316, 0.8261], ["N", "2i", 0.297, 0.5944, 0.6693], ["S", "2i", 0.0142, 0.752, 0.6332], ["Cl", "2i", 0.4312, 0.078, 0.1749]], "relaxed_in": "r²SCAN+rVV10", "starting_structure": "a measured one from the Crystallography Open Database"}, "values": {"filled_shells": {"C 2p": {"electrons_per_atom": 2.8, "centre_eV": -5.22, "lower_mark_eV": -9.7, "upper_mark_eV": -1.3}, "H 1s": {"electrons_per_atom": 0.7, "centre_eV": -5.94, "lower_mark_eV": -10.4, "upper_mark_eV": -3.5}, "N 2p": {"electrons_per_atom": 3.3, "centre_eV": -4.92, "lower_mark_eV": -10.0, "upper_mark_eV": -1.1}, "S 3p": {"electrons_per_atom": 4.0, "centre_eV": -2.82, "lower_mark_eV": -6.8, "upper_mark_eV": -0.6}, "Cl 3p": {"electrons_per_atom": 5.1, "centre_eV": -3.65, "lower_mark_eV": -6.9, "upper_mark_eV": -2.0}}, "shares_within_0.3_eV_of_the_valence_band_top_percent": {"C 2p": 74, "N 2p": 12, "S 3p": 9, "Cl 3p": 1, "H 1s": 1, "the rest": 3}, "shares_within_0.3_eV_of_the_conduction_band_bottom_percent": {"C 2p": 85, "N 2p": 7, "Cl 3p": 1, "H 1s": 1, "the rest": 5}, "shares_of_the_highest_filled_state_percent": {"C 2p": 76, "N 2p": 10, "S 3p": 9, "Cl 3p": 2, "H 1s": 1, "the rest": 2}, "shares_of_the_lowest_empty_state_percent": {"C 2p": 86, "N 2p": 7, "Cl 3p": 1, "H 1s": 1, "the rest": 5}}, "ground_state": {"method": "r²SCAN+rVV10", "program": "our DFT code", "energy_above_hull_meV_per_atom": 224, "magnetic_order": "none"}, "notes_on_the_results": {"notes": ["What a shell has below the lowest energy that is counted, as in the 2s bands of N, O and F, is left out, so its count can be short. That limit may run through a band here, so the marks and centres of H 1s may depend on it."]}, "run_times": {"this_property": ["Our DFT code, r²SCAN+rVV10 single point with density of states (64 atoms, 3×3×3 k-mesh, 7×7×7 k-mesh for the density of states): 13 min on 16 vCPUs (Intel Xeon)."]}}